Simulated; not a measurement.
{"formula": "C34H26O4", "space_group": "P-1", "property": "effective masses", "method": {"name": "r²SCAN+rVV10 without spin–orbit coupling or phonons, as the bare bands' conductivity masses, averaged over each edge's carriers at 300 K", "program": "The DFT code and BoltzTraP2 26.3.1"}, "notes": ["A carrier's mass is the harmonic mean over directions.", "The distance to the next band is the least at one k-point, among the states within 0.1 eV of the edge.", "A density-of-states mass gives the effective density of states at 300 K, and can lie under the conductivity mass where a band isn't parabolic.", "Coordinates of k are in the reciprocal axes of the conventional cell."], "caution": "The crystal's structure or ground state is in some doubt; see the notes after the results.", "structure": {"cell": {"a": 5.92, "b": 9.163, "c": 10.882, "alpha": 85.63, "beta": 80.9, "gamma": 88.28}, "sites": [["C", "2i", 0.0088, 0.2183, 0.2934], ["C", "2i", 0.0104, 0.6342, 0.251], ["C", "2i", 0.0539, 0.1827, 0.1597], ["C", "2i", 0.0835, 0.1982, 0.5103], ["C", "2i", 0.0686, 0.6075, 0.1262], ["C", "2i", 0.1184, 0.7065, 0.4494], ["C", "2i", 0.1431, 0.1676, 0.3776], ["C", "2i", 0.1761, 0.6807, 0.317], ["C", "2i", 0.1907, 0.6859, 0.6695], ["C", "2i", 0.2189, 0.053, 0.1386], ["C", "2i", 0.2451, 0.6477, 0.5366], ["C", "2i", 0.2894, 0.6327, 0.0637], ["C", "2i", 0.351, 0.0736, 0.3441], ["C", "2i", 0.3988, 0.7039, 0.2545], ["C", "2i", 0.4248, 0.0718, 0.2037], ["C", "2i", 0.4249, 0.5465, 0.5088], ["C", "2i", 0.4533, 0.6823, 0.1284], ["H", "2i", 0.0605, 0.4336, 0.9218], ["H", "2i", 0.1087, 0.8355, 0.8717], ["H", "2i", 0.123, 0.2812, 0.1042], ["H", "2i", 0.1622, 0.3843, 0.7017], ["H", "2i", 0.1308, 0.9518, 0.1759], ["H", "2i", 0.2723, 0.0435, 0.0385], ["H", "2i", 0.315, 0.9623, 0.3862], ["H", "2i", 0.3324, 0.6149, 0.9653], ["H", "2i", 0.3753, 0.295, 0.9195], ["H", "2i", 0.447, 0.0151, 0.8159], ["H", "2i", 0.4883, 0.1088, 0.3909], ["H", "2i", 0.474, 0.2557, 0.6957], ["H", "2i", 0.5059, 0.1757, 0.1685], ["O", "2i", 0.1971, 0.1421, 0.5872], ["O", "2i", 0.3107, 0.6369, 0.7453]], "relaxed_in": "r²SCAN+rVV10", "starting_structure": "a measured one from the Crystallography Open Database"}, "values": {"electron_mass_mₑ": 6.9, "electron_masses_by_direction_mₑ": {"at 12° from a": 3.5, "at 11° from b": 9.5, "at 2° from the normal to the ab plane": 25}, "electron_density_of_states_mass_mₑ": 4.5, "effective_density_of_conduction_states_at_300_K_per_cm3": 2.4e+20, "conduction_bottom_at": "zone-boundary point k = (0.5, 0.5, 0)", "distance_to_the_next_conduction_band_eV": 0.22, "hole_mass_mₑ": 3.9, "hole_masses_by_direction_mₑ": {"at 2° from [1−10]": 1.8, "at 4° from c": 6.0, "at 28° from [110]": 29}, "hole_density_of_states_mass_mₑ": 5.8, "effective_density_of_valence_states_at_300_K_per_cm3": 3.5e+20, "valence_top_at": "Γ", "distance_to_the_next_valence_band_eV": 0.44}, "ground_state": {"method": "r²SCAN+rVV10", "program": "dft", "energy_above_hull_meV_per_atom": 226, "magnetic_order": "none"}, "notes_on_the_results": {"notes": ["The remaining notes are on the crystal's structure and ground state.", "Its volume ends 6% smaller than in the measured structure from which it began. The calculation leaves out thermal and zero-point expansion.", "In our tests on crystals of molecules, so narrow a gap in r²SCAN+rVV10 was typically 25 to 40% narrower than HSE06's, which may itself be too narrow."], "on_the_method": {"known_error": "We have no test on crystals of molecules or on bands as narrow as its electrons' and holes', whose masses depend strongly on the functional, and whose real carriers often hop as small polarons."}}, "run_times": {"this_property": ["r²SCAN+rVV10 single point with band energies, 5 runs (64 atoms, 20 k-points): from 16 s (bands at 55 k-points) to 52 s (bands at 320 k-points) on 16 vCPUs (AMD EPYC), summing to 2.9 min.", "BoltzTraP2, band interpolation and Boltzmann transport (64 atoms, 3 bands, 331 irreducible k-points): 3 s on 4 vCPUs (Intel Xeon).", "Together these used 47 vCPU-minutes."]}}